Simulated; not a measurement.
{"formula": "Hg3CdS4", "space_group": "I-42m", "property": "point defect", "of": {"defect": "F on S's site"}, "method": {"name": "r²SCAN+rVV10 supercell at one k-point, searched from several starting structures in PBEsol, corrected for its size, and set against HSE06's band edges", "program": "VASP 6.6.1, with our DFT code for the band edges and the permittivity, and pydefect 0.10.1 for the correction", "known_error": "Twenty donors' levels were 0.15 eV from measured ones on average, but the seven deeper than 0.1 eV were 0.4 off and the worst 1.4; formation energies were 0.5 eV off for Schottky and Frenkel pairs, nearly all in halides, and a like calculation of neutral oxygen vacancies was 0.8 eV off."}, "notes": ["F₂ is taken as no richer than at 1000 K and 1 bar, and all else is at 0 K.", "The remaining notes are on the crystal's structure and ground state.", "The ground state's two gaps alone don't show whether spin–orbit coupling has inverted the bands."], "caution": "Some of these results are doubtful; see the notes after them.", "structure": {"cell": {"a": 5.883, "c": 11.767}, "sites": [["Hg", "2a", 0, 0, 0], ["Hg", "4d", 0, 0.5, 0.25], ["Cd", "2b", 0, 0, 0.5], ["S", "8i", 0.2484, 0.2484, 0.3758]], "relaxed_in": "r²SCAN+rVV10", "starting_structure": "a calculated one from the Alexandria database"}, "values": {"host_band_gap_eV": 0.82, "stable_charges": [1, 0], "transition_levels": [{"charges": "+1/0", "above_valence_band_eV": 0.82, "below_conduction_band_eV": 0.0, "kind": "shallow donor"}], "formation_energy_with_fermi_level_at_valence_band_top_eV": {"+1": 0.06, "0": 0.88, "-1": 2.32}, "formation_energy_with_fermi_level_in_mid_gap_eV": 0.47, "growth_for_these_energies": {"favours_the_defect": "most", "chemical_potentials_from_elements_at_0_K_eV": {"F": -3.25, "S": -0.48}, "in_equilibrium_with": ["the phases into which the crystal would decompose, in its place", "elemental Hg", "solid HgS from the Materials Project", "solid CdF₂ from the Materials Project"]}}, "ground_state": {"method": "r²SCAN+rVV10", "program": "our DFT code", "energy_above_hull_meV_per_atom": 35, "magnetic_order": "none"}, "notes_on_the_results": {"notes": ["Charges from +1 to −1 were calculated, in a supercell of 48 atoms whose images lie 11.0 Å apart. There, at one mean-value k-point, away from Γ, VASP relaxed ten defect structures with PBEsol, and then, with r²SCAN+rVV10, the best at each charge that the defect held. A relaxation stops, often at its first step in the second functional, once it is predicted to gain under 4 meV more in the first or 8 meV in the second, and that gain is counted. One that runs out of steps may have up to 50 meV left. The size correction (after Kumagai and Oba) uses a static permittivity of 18.3 to 18.4 by axis, from our DFT code's perturbation theory with r²SCAN. That functional gives this crystal a direct gap of only 0.24 eV, so the permittivity is a rough one, from a coarse k-mesh that avoids the points of high symmetry.", "Aligned by the mean electrostatic potential, HSE06's valence-band top lies 0.33 eV below r²SCAN+rVV10's, and its conduction-band bottom 0.29 eV above r²SCAN+rVV10's, whose gap is 0.19 eV with the supercell's settings. These values leave out spin–orbit coupling, which narrows the ground state's gap by 0.05 eV. Unless it is said below, a deep level stays put while those edges move, so its depth changes by that edge's shift.", "The level (+1/0) is shallow: no deeper state of its electron was found by a search that began in PBEsol, and a hydrogen-like model with a calculated band mass of 0.071 free-electron masses binds it by under 0.01 eV. No negative state was found to be stable in the gap (though the crossing (+1/−1) lies only 0.31 eV inside the conduction band).", "At a charge of +1, it has 1 Cd at 2.16 Å, where S had 1 Cd at 2.53 Å and 3 Hg at 2.55 Å (of which 3 Hg are now 2.78 to 3.00 Å away).", "At a charge of −1 it or the atoms near it can rearrange, but the best such structure that was found misses being stable by 0.61 eV where it comes nearest: it has 1 Cd at 2.16 Å and 1 Hg at 2.39 Å, where S had 1 Cd at 2.53 Å and 3 Hg at 2.55 Å (of which 2 Hg are now 2.92 Å away), and lies 1.3 Å off the site, and 2 Hg atoms have moved 0.8 Å towards the defect's site.", "These energies put the crystal 35 meV per atom above its competing phases of other formulas, so it is taken as level with them, which narrows the chemical potentials' range or fixes them.", "With so narrow a gap in r²SCAN the bands are far from parabolic, so the band mass is rough, and so is a shallow level's depth. Only the nearest neighbours are listed, so longer bonds may be left out.", "The remaining notes are on the crystal's structure and ground state.", "In r²SCAN+rVV10, a gap as narrow as this crystal's is often half the real one, or less."]}, "run_times": {"this_property": ["Our DFT code, r²SCAN single point, 2 runs (8 atoms): 7 s (200 k-points) and 10 s (75 k-points) on 4 vCPUs.", "Our DFT code, r²SCAN single point with band energies, 3 runs (8 atoms): from 7 s (147 k-points, bands at 3 k-points) to 22 s (147 k-points, bands at 70 k-points) on 4 vCPUs, summing to 37 s.", "Our DFT code, HSE06 single point (8 atoms, 75 k-points): 35 s on 16 vCPUs (AMD EPYC).", "Our DFT code, HSE06 single point with band energies (8 atoms, 75 k-points, bands at 3 k-points): 58 s on 16 vCPUs (AMD EPYC).", "Our DFT code, r²SCAN DFPT permittivity and Born charges with their ground state (8 atoms, 75 k-points): 9.1 min on 4 vCPUs (AMD EPYC).", "Our DFT code, r²SCAN DFPT Γ-point phonons with their ground state (8 atoms, 75 k-points): 7.1 min on 16 vCPUs (AMD EPYC).", "pydefect, finite-size charge corrections, 9 runs: 2 to 3 s each on 4 vCPUs, summing to 20 s.", "Its runs, timed or not, include those on the perfect crystal, and any on an element, but not those behind its hull of competing phases."]}}